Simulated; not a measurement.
{"series": "The ions of HfMeₙ, in the gas", "what_changes": "the number of Me ligands, n", "about": "These values are gathered from the members' own records, and the series may have further members that aren't given here. A pair of members is compared in the methods that have both. The methods disagree on it if two put it in opposite orders, each by more than any stated margin, and it's otherwise too close to tell if one is within that margin. Signs are counted likewise. A percentage is null where the mean size is within the margin. Agreement between methods doesn't show that they're right.", "quantities": [{"quantity": "the vertical ionisation energy, in eV", "methods_and_checks": ["Single points in PySCF, in a triple-zeta basis with diffuse functions (quadruple zeta for CCSD(T)), on ωB97X-D3(BJ) structures, with a shared spin–orbit shift and, unless the value is vertical, zero-point energy. A member may never have been made. The check that follows covers only the members that are marked as within it. On 24 measured vertical ionisation energies of transition metals' compounds (d⁰ and d¹⁰ halides and oxides, metallocenes and two carbonyls), ωB97M-V is off by a mean of 0.22 eV (2.3%), which passes the limit of 5% that was set beforehand, as do its trends."], "members": [{"member": "HfMe", "note": "In ωB97M-V, HfMe⁺ at the neutral's structure is a mixture of spins (⟨S²⟩ is 0.38, against 0.00 for a pure singlet), and no energy is corrected for that.", "ωB97M-V": 6.43, "PBE0-D3(BJ)": 6.39, "r²SCAN-D4": 6.35, "B2GP-PLYP-D3(BJ)": 6.41, "CCSD(T)": 6.51}, {"member": "HfMe2", "ωB97M-V": 6.67, "PBE0-D3(BJ)": 6.52, "r²SCAN-D4": 6.53, "B2GP-PLYP-D3(BJ)": 6.57, "CCSD(T)": 6.8}, {"member": "HfMe3", "ωB97M-V": 6.52, "PBE0-D3(BJ)": 6.55, "r²SCAN-D4": 6.62, "B2GP-PLYP-D3(BJ)": 6.54, "CCSD(T)": 6.58}, {"member": "HfMe4", "ωB97M-V": 9.54, "PBE0-D3(BJ)": 9.2, "r²SCAN-D4": 8.85, "B2GP-PLYP-D3(BJ)": 9.37, "CCSD(T)": 9.55}], "agreement": {"margin": 0.05, "all methods": {"on_each_member's_sign": {"agree": 4, "disagree": 0}, "on_each_pair's_order": {"agree": 5, "disagree": 1}}, "PBE0-D3(BJ) against ωB97M-V": {"on_each_member's_sign": {"agree": 4, "disagree": 0}, "on_each_pair's_order": {"agree": 5, "disagree": 0, "too_close_to_tell": 1}, "mean_difference": -0.125, "mean_absolute_difference_as_percent_of_the_mean_size": 1.9, "mean_absolute_difference_in_changes_between_members_as_percent_of_their_mean_size": 12.9}, "r²SCAN-D4 against ωB97M-V": {"on_each_member's_sign": {"agree": 4, "disagree": 0}, "on_each_pair's_order": {"agree": 5, "disagree": 1}, "mean_difference": -0.202, "mean_absolute_difference_as_percent_of_the_mean_size": 3.5, "mean_absolute_difference_in_changes_between_members_as_percent_of_their_mean_size": 25.6}, "B2GP-PLYP-D3(BJ) against ωB97M-V": {"on_each_member's_sign": {"agree": 4, "disagree": 0}, "on_each_pair's_order": {"agree": 5, "disagree": 0, "too_close_to_tell": 1}, "mean_difference": -0.0675, "mean_absolute_difference_as_percent_of_the_mean_size": 1.1, "mean_absolute_difference_in_changes_between_members_as_percent_of_their_mean_size": 6.9}, "CCSD(T) against ωB97M-V": {"on_each_member's_sign": {"agree": 4, "disagree": 0}, "on_each_pair's_order": {"agree": 6, "disagree": 0}, "mean_difference": 0.07, "mean_absolute_difference_as_percent_of_the_mean_size": 1.0, "mean_absolute_difference_in_changes_between_members_as_percent_of_their_mean_size": 4.0}}}, {"quantity": "the adiabatic ionisation energy, in eV", "methods_and_checks": ["Single points in PySCF, in a triple-zeta basis with diffuse functions (quadruple zeta for CCSD(T)), on ωB97X-D3(BJ) structures, with a shared spin–orbit shift and, unless the value is vertical, zero-point energy. A member may never have been made. Each ion has the lowest form that any start reached. Other isomers weren't searched for, and may lie lower. The check that follows covers only the members that are marked as within it. On 23 measured adiabatic ionisation energies of transition metals' compounds (small oxides, carbonyls, Cp compounds and three monofluorides), ωB97M-V is off by a mean of 0.22 eV (2.9%), which passes the limit of 5% that was set beforehand, as do its trends."], "members": [{"member": "HfMe", "note": "In ωB97M-V, HfMe⁺ is a mixture of spins (⟨S²⟩ is 0.33, against 0.00 for a pure singlet), and no energy is corrected for that.", "ωB97M-V": 6.37, "PBE0-D3(BJ)": 6.34, "r²SCAN-D4": 6.3, "B2GP-PLYP-D3(BJ)": 6.37, "CCSD(T)": 6.47}, {"member": "HfMe2", "ωB97M-V": 6.45, "PBE0-D3(BJ)": 6.26, "r²SCAN-D4": 6.23, "B2GP-PLYP-D3(BJ)": 6.34, "CCSD(T)": 6.6}, {"member": "HfMe3", "ωB97M-V": 6.19, "PBE0-D3(BJ)": 6.17, "r²SCAN-D4": 6.19, "B2GP-PLYP-D3(BJ)": 6.18, "CCSD(T)": 6.27}, {"member": "HfMe4", "ωB97M-V": 8.79, "PBE0-D3(BJ)": 8.59, "r²SCAN-D4": 8.46, "B2GP-PLYP-D3(BJ)": 8.68, "CCSD(T)": 8.79}], "agreement": {"margin": 0.05, "all methods": {"on_each_member's_sign": {"agree": 4, "disagree": 0}, "on_each_pair's_order": {"agree": 4, "disagree": 1, "too_close_to_tell": 1}}, "PBE0-D3(BJ) against ωB97M-V": {"on_each_member's_sign": {"agree": 4, "disagree": 0}, "on_each_pair's_order": {"agree": 5, "disagree": 1}, "mean_difference": -0.11, "mean_absolute_difference_as_percent_of_the_mean_size": 1.6, "mean_absolute_difference_in_changes_between_members_as_percent_of_their_mean_size": 8.9}, "r²SCAN-D4 against ωB97M-V": {"on_each_member's_sign": {"agree": 4, "disagree": 0}, "on_each_pair's_order": {"agree": 4, "disagree": 1, "too_close_to_tell": 1}, "mean_difference": -0.155, "mean_absolute_difference_as_percent_of_the_mean_size": 2.2, "mean_absolute_difference_in_changes_between_members_as_percent_of_their_mean_size": 14.5}, "B2GP-PLYP-D3(BJ) against ωB97M-V": {"on_each_member's_sign": {"agree": 4, "disagree": 0}, "on_each_pair's_order": {"agree": 5, "disagree": 0, "too_close_to_tell": 1}, "mean_difference": -0.0575, "mean_absolute_difference_as_percent_of_the_mean_size": 0.8, "mean_absolute_difference_in_changes_between_members_as_percent_of_their_mean_size": 5.5}, "CCSD(T) against ωB97M-V": {"on_each_member's_sign": {"agree": 4, "disagree": 0}, "on_each_pair's_order": {"agree": 6, "disagree": 0}, "mean_difference": 0.0825, "mean_absolute_difference_as_percent_of_the_mean_size": 1.2, "mean_absolute_difference_in_changes_between_members_as_percent_of_their_mean_size": 6.0}}}, {"quantity": "the adiabatic electron affinity, in eV"}, {"quantity": "the peak of the total cross section for ionisation by electrons, in Å²", "methods_and_checks": ["The binary-encounter-Bethe (BEB) model, on PySCF's Hartree–Fock orbitals with its threshold moved to DFT's ionisation energy, or on G₀W₀'s levels from ωB97X-D3(BJ). Both have core potentials beyond Ne. On 1 measured peak cross section of a transition metal's compound, BEB on Hartree–Fock's levels is off by 0.30 Å² (2.0%), but that is too few to judge."], "members": [{"member": "HfMe", "BEB on Hartree–Fock's levels": 10.1, "BEB on G₀W₀'s levels": 10.8}, {"member": "HfMe2", "BEB on Hartree–Fock's levels": 12.1, "BEB on G₀W₀'s levels": 13.4}, {"member": "HfMe3", "BEB on Hartree–Fock's levels": 14.4, "BEB on G₀W₀'s levels": 16.2}, {"member": "HfMe4", "BEB on Hartree–Fock's levels": 17.4, "BEB on G₀W₀'s levels": 18.8}], "agreement": {"BEB on G₀W₀'s levels against BEB on Hartree–Fock's levels": {"on_each_member's_sign": {"agree": 4, "disagree": 0}, "on_each_pair's_order": {"agree": 6, "disagree": 0}, "mean_difference": 1.3, "mean_absolute_difference_as_percent_of_the_mean_size": 9.6, "mean_absolute_difference_in_changes_between_members_as_percent_of_their_mean_size": 14.0}}}, {"quantity": "the mean static electronic polarisability, in Å³", "methods_and_checks": ["ωB97M-V without its VV10 term, in PySCF, with all electrons in x2c-TZVPPall and diffuse functions. The polarisability is the electronic part alone, from the dipole in small static fields. The check that follows covers only the members that are marked as within it. On 16 measured polarisabilities (of hydrides, halides, three metallocenes and OsO4), ωB97M-V is off by a mean of 0.31 Å³ (3.6%), which passes the limit of 6% that was set beforehand, as do its trends."], "members": [{"member": "HfMe", "ωB97M-V": 15.6}, {"member": "HfMe2", "ωB97M-V": 15.6}, {"member": "HfMe3", "ωB97M-V": 14.5}, {"member": "HfMe4", "ωB97M-V": 14.5}]}]}